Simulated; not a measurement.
{"formula": "SrSn3", "space_group": "P4mm", "property": "plasma frequency and Fermi velocity", "method": {"name": "r²SCAN", "program": "The DFT code and BoltzTraP2 26.3.1", "known_error": "In our tests on 28 metals, its plasma frequencies missed the measured ones by 13% in the median and were mostly too high, most of all in the magnets Fe and FeSn, at 1.7 and 2.6 times the measured."}, "notes": ["BoltzTraP2 interpolated the bands from 2625 irreducible k-points. The sums over the Fermi surface are at 300 K, without spin–orbit coupling. The plasma frequency is Drude's, unscreened. All electrons are taken to have one mean free path λ, which isn't calculated. Correlations that make electrons heavier are left out.", "The remaining notes are on the crystal's structure and ground state.", "r²SCAN puts grey tin, the reference for Sn, about 0.1 eV per atom too far below white tin, the metal (against the real difference in Mehl et al., arXiv:2010.07168). So a metal's formation energy can be about 0.1 eV too high for each Sn atom, as our fit to measured intermetallics also finds, with a wide scatter. That changes its energy above the hull only where elemental Sn is a competing phase."], "structure": {"cell": {"a": 4.749, "c": 5.327}, "sites": [["Sr", "1a", 0, 0, 0], ["Sn", "1b", 0.5, 0.5, 0.1466], ["Sn", "2c", 0.5, 0, 0.5197]], "relaxed_in": "r²SCAN", "starting_structure": "a calculated one from the Open Quantum Materials Database"}, "values": {"plasma_frequency_eV": 3.2, "rms_fermi_velocity_1e5_m_per_s": 6.33, "resistivity_times_mean_free_path_1e-16_ohm_m2": 34.5, "lowest_plasma_frequency_eV": 2.19, "highest_plasma_frequency_eV": 3.61, "resistivity_times_mean_free_path_along_best_axis_1e-16_ohm_m2": 27.8, "resistivity_times_mean_free_path_along_worst_axis_1e-16_ohm_m2": 67.2}, "ground_state": {"method": "r²SCAN", "program": "dft", "energy_above_hull_meV_per_atom": 53, "magnetic_order": "none"}, "notes_on_the_results": {"notes": ["The plasma frequency is 3.61 eV in the ab plane and 2.19 along c, with a root mean square of 3.20. On their own k-mesh, these sums have 0.29 states per eV and atom at the Fermi level.", "The resistivity times λ is 27.8 × 10⁻¹⁶ Ω m² in the ab plane and 67.2 along c, with a harmonic mean of 34.5."]}, "run_times": {"this_property": ["r²SCAN single point with band energies, 7 runs (4 atoms, 360 k-points): from 13 s (bands at 70 k-points) to 34 s (bands at 320 k-points) on 4 vCPUs (Intel Xeon), summing to 2.9 min.", "r²SCAN single point with band energies, 2 runs (4 atoms, 360 k-points): 27 s (bands at 1,080 k-points) and 42 s (bands at 2,625 k-points) on 16 vCPUs (Intel Xeon).", "BoltzTraP2, band interpolation and Boltzmann transport, 5 runs (4 atoms, 3 bands): from 5 s (70 irreducible k-points) to 51 s (2,625 irreducible k-points) on 4 vCPUs (Intel Xeon), summing to 82 s.", "Together these used 35 vCPU-minutes."]}}